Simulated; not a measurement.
{"formula": "RhBr3", "space_group": "C2/m", "property": "electronic permittivity and Born charges", "method": {"name": "HSE06 perturbation theory, with the ions held, on the structure from r²SCAN+rVV10", "program": "dft", "known_error": "In our tests of HSE06 on 19 crystals without moments, the electronic permittivity was typically 2% from the measured one, and at worst 35% too low."}, "notes": ["The indices and the reflectance, at normal incidence, hold well below the gap and above the vibrations, and the polarisability is by Clausius and Mossotti's relation. A single permittivity is a mean over directions, and the single index and the reflectance follow from the mean electronic permittivity. The principal indices are listed lowest first, and the birefringence is their spread.", "Tensors have x along a and y in the plane of a and b, and a Born tensor is that of the atom at its site's listed position, with a row for each direction of the field. An element's sites are numbered in the structure's order.", "The structure's stability wasn't tested in HSE06.", "The remaining notes are on the crystal's structure and ground state.", "In our tests on compounds of Rh, Ir, Pd, Pt or Au with oxygen or a halogen, the gap in r²SCAN+rVV10 was typically 30 to 50% narrower than HSE06's, which may itself be too wide."], "caution": "Some of these results are doubtful; see the notes after them.", "structure": {"cell": {"a": 6.297, "b": 10.908, "c": 6.337, "beta": 108.15}, "sites": [["Rh", "4g", 0, 0.1666, 0], ["Br", "4i", 0.2235, 0, 0.2348], ["Br", "8j", 0.2472, 0.3254, 0.2325]], "relaxed_in": "r²SCAN+rVV10", "starting_structure": "a calculated one from the Materials Project"}, "values": {"electronic_permittivity": 5.43, "refractive_index": 2.33, "principal_refractive_indices": [2.051, 2.457, 2.459], "birefringence": 0.408, "reflectance_below_the_gap": 0.16, "electronic_polarisability_Å3_per_formula_unit": 14.7, "electronic_permittivity_tensor": [[6.05, 0, -0.05], [0, 6.04, 0], [-0.05, 0, 4.21]], "born_charges_e": [{"site": "Rh", "mean": 1.6, "tensor": [[2.06, 0, 0.01], [0, 2.03, 0], [-0.01, 0, 0.7]]}, {"site": "Br1", "mean": -0.56, "tensor": [[-0.17, 0, -0.72], [0, -1.22, 0], [-0.38, 0, -0.29]]}, {"site": "Br2", "mean": -0.52, "tensor": [[-0.95, -0.43, 0.36], [-0.43, -0.41, -0.59], [0.19, -0.31, -0.2]]}]}, "ground_state": {"method": "r²SCAN+rVV10", "program": "dft", "energy_above_hull_meV_per_atom": 0, "magnetic_order": "none"}, "notes_on_the_results": {"notes": ["Light that passes straight through the layers has indices of 2.457 and 2.459, which differ by 0.002.", "Where the gap without exact exchange is narrow or closed, as it is here, HSE06's electronic permittivity can be far off."]}, "run_times": {"this_property": ["HSE06 single point (8 atoms, 3×3×3 k-mesh): 7 s on 16 vCPUs (AMD EPYC).", "HSE06 DFPT permittivity and Born charges with their ground state (8 atoms, 3×3×3 k-mesh, further k-points of its own for the field's response): 60 s on 16 vCPUs (AMD EPYC).", "Together these used 18 vCPU-minutes."]}}